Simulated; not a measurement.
{"formula": "Ni2Pd3Cu3", "space_group": "Immm", "property": "Bader charges", "method": {"name": "r²SCAN, with Bader's analysis of the density", "program": "our DFT code", "known_error": "In our tests on over 100 crystals, our DFT code's and VASP's mean charges of an element differed by 0.01 e in the median, and by about 0.3 e at most, in perchlorates, where our DFT code's match a calculation with all the electrons."}, "notes": ["Sites are numbered by element in the order of the structure's list, and are given only where an element's atoms differ by 0.05 e or more.", "A Bader charge is not an oxidation state: in a salt it's usually smaller, and in an alloy it also counts how the atoms share the space.", "Our own script averages the atoms' charges, and gives any maximum of the density on a bond between two like atoms of a non-metal or metalloid to those atoms.", "Electrons between the atoms, as in an electride, count as an atom's unless the density has a maximum there.", "The remaining notes are on the crystal's structure and ground state.", "r²SCAN can give a metal moments that are too large, or that the real one lacks, and can choose the wrong order."], "values": {"mean_charges_e": {"Ni": 0.16, "Pd": -0.3, "Cu": 0.19}, "charges_of_unlike_sites_e": {"Pd1": -0.26, "Pd2": -0.32}, "mean_basin_volumes_Å3": {"Ni": 11.1, "Pd": 15.3, "Cu": 11.0}}, "structure": {"cell": {"a": 3.543, "b": 3.794, "c": 15.052}, "sites": [["Ni", "4i", 0, 0, 0.2496], ["Pd", "2a", 0, 0, 0], ["Pd", "4j", 0.5, 0, 0.369], ["Cu", "2c", 0.5, 0.5, 0], ["Cu", "4j", 0.5, 0, 0.1307]], "relaxed_in": "r²SCAN", "starting_structure": "a calculated one from the Alexandria database"}, "ground_state": {"method": "r²SCAN", "program": "our DFT code", "energy_above_hull_meV_per_atom": 66, "magnetic_order": "ferromagnetic"}, "run_times": {"this_property": ["Our DFT code, r²SCAN single point with Bader charges (8 atoms, 1,152 k-points, spin-polarised): 70 s on 16 vCPUs (AMD EPYC)."]}}